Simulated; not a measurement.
{"formula": "SnTe2", "space_group": "P6_3mc", "property": "relaxed structure and formation energy", "method": {"name": "r²SCAN+rVV10", "program": "dft", "known_error": "On layered crystals in our tests, it missed measured formation enthalpies by 0.08 eV per atom and volumes by 1.9% on average. Its competing phases and elements may have used any of our builds. Put on one zero, their energies agreed within 0.13 meV per atom in nine of ten, but about one magnetic run in fifty ended in another state."}, "notes": ["The values with spin–orbit coupling rest on a further run, with no atom moved. All the others leave it out.", "The hull is built from a list of measured and predicted phases of these elements, in the same method. Most of those were relaxed by a learned potential and then loosely by DFT, which in a few left the potential's cell as it was.", "The states at the Fermi level are averaged over about 0.1 eV.", "A label such as Te1 counts that element's sites, in the structure's order.", "The formation energy is relative to grey Sn and trigonal Te."], "values": {"formation_energy_eV_per_atom": -0.153, "energy_above_hull_meV_per_atom": 43, "cohesive_energy_eV_per_atom": 2.98, "band_gap_eV": 0.0, "states_at_fermi_level_per_eV_per_atom": 0.29, "unenhanced_sommerfeld_coefficient_mJ_per_K2_per_mol_of_atoms": 0.69, "density_g_per_cm3": 6.53, "volume_Å3_per_atom": 31.67, "magnetic_order": "none", "formation_energy_with_spin_orbit_eV_per_atom": -0.157, "band_gap_with_spin_orbit_eV": 0.0, "states_at_fermi_level_with_spin_orbit_per_eV_per_atom": 0.32, "dimensions_of_bonding": 2, "is_polar": true, "nearest_neighbours_Å": {"Sn–Te": 2.96}, "neighbours": {"Sn": "6 Te (3 at 2.96 and 3 at 2.97 Å) [SnTe₆ octahedron]", "Te1": "3 Sn at 2.97 Å", "Te2": "3 Sn at 2.96 Å"}, "lowest_mixture_of_other_formulas": [{"formula": "Sn3Te4", "space_group": "R-3m", "share_of_atoms": 0.778, "formation_energy_eV_per_atom": -0.252, "structure_is_from": "Alexandria"}, {"formula": "Te", "share_of_atoms": 0.222}], "energy_above_that_mixture_meV_per_atom": 43}, "structure": {"cell": {"a": 4.155, "c": 12.711}, "sites": [["Sn", "2b", "1/3", "2/3", 0], ["Te", "2a", 0, 0, 0.1384], ["Te", "2b", "1/3", "2/3", 0.3633]], "relaxed_in": "r²SCAN+rVV10", "before_relaxation": {"source": "a calculated one from the Open Quantum Materials Database", "space_group": "P6_3mc", "cell": {"a": 4.242, "c": 12.284}, "sites": [["Sn", "2b", "1/3", "2/3", 0], ["Te", "2a", 0, 0, 0.147], ["Te", "2b", "1/3", "2/3", 0.3568]]}}, "notes_on_the_results": {"notes": ["DFT reaches this structure both by itself and after a learned potential has taken the relaxation's first steps. No distortion of lower symmetry was looked for, except any that an order of spins or orbitals brings, so the crystal may be unstable against one.", "Through its 6 Te, Sn shares edges with 6 Sn.", "The strongest bonds, judged by their lengths, form layers, and the shortest contact between those is Te–Te at 3.73 Å.", "Another structure of this formula, one built by analogy with a form of SiTe₂, in space group P-3m1, lies 9 meV per atom above the crystal.", "No moments survive from a start with parallel spins.", "It has no gap, as the valence and conduction bands overlap, by at least 0.54 eV.", "With spin–orbit coupling it has no gap, as the valence and conduction bands overlap by at least 0.52 eV. Without it there is none, as they overlap by at least 0.54 eV. The two overlaps come from different k-points, so a change in them needn't all be the coupling's."]}, "run_times": {"relaxation_and_ground_state": ["The learned potential PET-MAD, first guess at the structure, which DFT may not use (6 atoms): 11 s on 4 vCPUs (AMD EPYC).", "r²SCAN+rVV10 single point, 4 runs (6 atoms): from 12 s (243 k-points, light settings) to 20 s (243 k-points, spin-polarised, light settings) on 4 vCPUs (Intel Xeon), summing to 68 s.", "r²SCAN+rVV10 relaxation, 4 runs (6 atoms): from 18 s (243 k-points, 2 steps) to 46 s (243 k-points, 9 steps) on 4 vCPUs (Intel Xeon), summing to 1.8 min.", "r²SCAN+rVV10 relaxation (6 atoms, 576 k-points, 6 steps): 15 s on 16 vCPUs (Intel Xeon).", "r²SCAN+rVV10 single point with band energies, 2 runs (6 atoms, 300 k-points): 12 s (bands at 128 k-points) and 19 s (bands at 347 k-points) on 16 vCPUs (Intel Xeon).", "r²SCAN+rVV10 single point with band energies (6 atoms, 300 k-points, bands at 16 k-points): 11 s on 4 vCPUs (Intel Xeon).", "r²SCAN+rVV10 single point with density of states (6 atoms, 147 k-points, 1,176-point k-mesh for the density of states): 20 s on 4 vCPUs (Intel Xeon).", "r²SCAN+rVV10+SOC single point with density of states (6 atoms, 147 k-points, 1,176-point k-mesh for the density of states): 21 s on 16 vCPUs (Intel Xeon).", "r²SCAN+rVV10+SOC single point with band energies (6 atoms, 147 k-points, bands at 11 k-points): 10 s on 16 vCPUs (Intel Xeon).", "Together these used 35 vCPU-minutes."]}}